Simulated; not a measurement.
{"formula": "CrPS4", "space_group": "C2/m", "property": "electric field gradients and quadrupole couplings", "method": {"name": "r²SCAN+rVV10", "program": "dft", "known_error": "In our tests on 74 crystals, none a known magnet or with a U, 83 quadrupole couplings lay typically 10% from the measured ones, but small ones can be far off, and in four salts with nearly degenerate d orbitals Fe's Mössbauer splittings were mostly 1.6 to 3 times too large."}, "notes": ["The gradients are for atoms at rest. Vzz is the tensor's principal value of largest size. A coupling is the size of eQVzz/h, for the isotope's tabulated quadrupole moment Q (Stone, IAEA, INDC(NDS)-0833, 2021). A site's number counts its element's sites in the structure's order.", "The gradients are those of the magnetic state, whose order, uneven filling of the orbitals or slight distortion can give a site a gradient or an asymmetry that the structure's symmetry forbids. Where it makes a site's atoms differ, the largest is given. An NQR line leaves out the hyperfine field of that order, which would split it.", "The remaining notes are on the crystal's structure and ground state.", "A crystal with this formula and space group has been made, but this one began from another, predicted structure, and needn't have the same arrangement of atoms.", "r²SCAN+rVV10 can choose the wrong magnetic order, or give one to a crystal that really has none."], "caution": "The crystal's structure or ground state is in some doubt; see the notes after the results.", "structure": {"cell": {"a": 12.654, "b": 3.284, "c": 5.821, "beta": 115.23}, "sites": [["Cr", "2a", 0, 0, 0], ["P", "2d", 0, 0.5, 0.5], ["S", "4i", 0.1145, 0, 0.7699], ["S", "4i", 0.3872, 0, 0.7042]], "relaxed_in": "r²SCAN+rVV10", "starting_structure": "a calculated one from the Alexandria database"}, "values": {"sites": {"Cr": {"Vzz_1e21_V_per_m2": -2.25, "asymmetry": 0.76, "isotope": "53Cr", "quadrupole_coupling_size_MHz": 8.15, "highest_NQR_line_MHz": 4.45}, "P": {"Vzz_1e21_V_per_m2": -2.88, "asymmetry": 0.02}, "S1": {"Vzz_1e21_V_per_m2": -12.0, "asymmetry": 0.46, "Vzz_axis": "at 80° to its shortest bond (to P)", "isotope": "33S", "quadrupole_coupling_size_MHz": 20.1, "highest_NQR_line_MHz": 10.4}, "S2": {"Vzz_1e21_V_per_m2": 15.5, "asymmetry": 0.15, "Vzz_axis": "towards a neighbouring P", "isotope": "33S", "quadrupole_coupling_size_MHz": 26.0, "highest_NQR_line_MHz": 13.0}}}, "ground_state": {"method": "r²SCAN+rVV10", "program": "dft", "energy_above_hull_meV_per_atom": 100, "magnetic_order": "antiferromagnetic"}, "notes_on_the_results": {"notes": ["By Löwdin's projections, S1's p orbital along the axis of Vzz holds 1.68 electrons, and the two across it 1.37 each on average; S2's p orbital along the axis of Vzz holds 1.23 electrons, and the two across it 1.63 each on average. These counts move charge from anions to cations, so they compare only between sites with like neighbours, and to about 0.03 electron. In our tests such counts followed large changes of a gradient, but not always those of about 10%.", "The remaining notes are on the crystal's structure and ground state.", "The crystal lies 100 meV per atom above another structure of this formula, in space group C2/m too but 11% larger in volume.", "Calculated moments can open a gap as narrow as this crystal's in one that is really a metal, as r²SCAN's do in TaSe₂, though a real gap may also be wider."]}, "run_times": {"this_property": ["r²SCAN+rVV10 single point with electric field gradients (12 atoms, 6×6×6 k-mesh, spin-polarised): 19 s on 16 vCPUs (AMD EPYC).", "r²SCAN+rVV10 single point (12 atoms, 6×6×6 k-mesh, spin-polarised): 43 s on 16 vCPUs (Intel Xeon).", "Together these used 17 vCPU-minutes."]}}